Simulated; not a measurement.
{"formula": "Li5BiO5", "space_group": "C2/m", "property": "refractive index and optical absorption", "method": {"name": "r²SCAN by independent particles, moved to HSE06's gap, without excitons, local fields, phonons or spin–orbit coupling", "program": "dft", "known_error": "In our tests on 54 crystals with direct gaps over 1.2 eV, it missed the refractive index measured below the gap by 3% on average, while Abbe numbers were about a quarter too high, and absorption near the edge was often only half the measured."}, "notes": ["If p, d or f levels of Bi form a band edge, spin–orbit coupling mixes them, which can brighten a weak or forbidden transition, though not one that parity forbids, and can shrink the spread between polarisations.", "The onsets share the error of HSE06's gap. In our tests on 150 semiconductors to which it gave 1 to 4 eV, HSE06 missed the measured gap by 0.3 eV on average, and was up to about 1 eV too narrow in ionic ones.", "The remaining notes are on the crystal's structure and ground state.", "The gap in r²SCAN is typically 20 to 30% too narrow, by our tests."], "structure": {"cell": {"a": 9.83, "b": 4.196, "c": 5.944, "beta": 109.45}, "sites": [["Li", "2a", 0, 0, 0], ["Li", "4i", 0.2878, 0, 0.1564], ["Li", "4i", 0.3111, 0, 0.64], ["Bi", "2c", 0, 0, 0.5], ["O", "2d", 0, 0.5, 0.5], ["O", "4i", 0.1492, 0, 0.3212], ["O", "4i", 0.1642, 0, 0.8259]], "relaxed_in": "r²SCAN", "starting_structure": "a calculated one from the Materials Project"}, "values": {"refractive_index_at_long_wavelengths": 1.86, "electronic_permittivity": 3.46, "refractive_index_at_589_nm": 1.92, "refractive_index_at_589_nm_by_polarisation": {"along b": 1.91, "along a": 1.91, "perpendicular to the ab plane": 1.93}, "birefringence_at_long_wavelengths": 0.021, "birefringence_at_589_nm": 0.024, "abbe_number": 20, "onset_of_direct_absorption_at_1_per_μm_eV": 3.75, "onset_above_band_gap_eV": 0.71, "onset_of_direct_absorption_at_10_per_μm_eV": 4.02, "direct_absorption_at_589_nm_per_μm": 0, "efficiency_of_an_ideal_solar_cell_0.5_μm_thick_by_direct_absorption_percent": 0.4}, "ground_state": {"method": "r²SCAN", "program": "dft", "energy_above_hull_meV_per_atom": 0, "magnetic_order": "none"}, "notes_on_the_results": {"notes": ["Every transition is moved up by 1.04 eV, which makes the least direct gap 3.56 eV, as in HSE06. The band gap in HSE06 is 3.04 eV, and without phonons nothing is absorbed between the two.", "The transition across r²SCAN's least direct gap, at Γ, is forbidden or nearly so: its Kane energy 2|p|²/m is under 0.01 eV. The first transition at that point whose mean Kane energy is 1 eV or more lies 0.27 eV higher.", "Some polarisation reaches 1 per μm at 3.65 eV, and at 3.82 eV all of them do, a spread of 0.17 eV. The first polarisation lies at 10° from c and the last at 43° from a, 77° apart.", "Up to 11 eV, the mean ε₂, smoothed, has peaks of 2.4 at 4.9 eV, 3.1 at 7.7 eV and 3.7 at 10.0 eV.", "Sunlight (AM1.5G) offers 1.6 mA/cm² above the band gap of 3.04 eV, of which a film 500 nm thick on a mirror, with no reflection at its front, absorbs 0.2 by direct transitions. With only the radiative loss of a perfect absorber with that gap, a film's efficiency would be 0.4%. With so indirect a gap a real film also absorbs with a phonon's help, as silicon does, and could be far more efficient.", "The remaining notes are on the crystal's structure and ground state.", "The crystal's relaxation began in space group Cm with 11 atoms in the primitive cell, and ended within 0.03 Å of the higher symmetry of space group C2/m."]}, "run_times": {"this_property": ["HSE06 single point with band energies (11 atoms, 100 k-points, bands at 4 k-points): 20 s on 16 vCPUs (AMD EPYC).", "r²SCAN single point with independent-particle optics, 2 runs (11 atoms, 180 k-points): 10 s (1 k-point for the optics, 17 empty bands) and 4.1 min (29 empty bands) on 4 vCPUs (AMD EPYC).", "Together these used 22 vCPU-minutes."]}}